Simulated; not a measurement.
{"property": "core-level binding energies and their shifts (XPS)", "surface": "bare Cu(100)", "species": "O (oxygen atom), adsorbed whole. It is bonded to 4 Cu of the surface.", "structure_from": "r²SCAN+rVV10 in our DFT code relaxed it, after a search with a learned potential. It's the lowest structure found in which the adsorbate stays whole, and its reactions, which may lead lower, weren't searched for. In that functional it lies at -5.21 eV from the clean slab and the free adsorbate.", "series": ["Core levels after adsorption of single atoms on bare Cu(100), changing the element", "Core levels after adsorption of OHx on bare Cu(100), changing the number of H", "Core levels after adsorption of O on bare Cu, changing the face"], "slab": "The slab was cut from the bulk crystal, with 4 atomic layers. The lowest 2 are held at the bulk's places. Here its cell has 64 Cu and O in all, on 1.01 nm², which makes 0.99 of the added species per nm².", "definition": "A binding energy is the energy that takes one electron out of that atom's core shell, with the other electrons relaxed and the nuclei held, as in the main line of an X-ray photoelectron spectrum (XPS). It counts from the Fermi level. For a shift from a gas, the clean face's work function is added. A shift is this line less the other, so that a positive one is a higher binding energy. Its initial-state part is the change in the depth of the shell's Kohn–Sham level without a hole, and its final-state part is the rest, which is negative where the hole is better screened. Satellites, multiplets and vibrations are left out.", "method": "Plane-wave PAW DFT in VASP 6.6.1, in r²SCAN, RPBE and PBEsol, all on that one structure, with a cutoff of 450 eV, real-space projectors, Gaussian smearing of 0.15 eV, a shifted 4×4 mesh, and the Coulomb kernel cut off across the vacuum. The PAW files are Cu and O. Each energy is the difference of two self-consistent total energies, with and without the hole (ΔSCF). The hole is spherical and has no spin, and the rest of the core is frozen. The runs have no spin. The electron goes to the Fermi level. Our own classical correction, for a charge and its mirror image with the calculated dipole, takes out the repulsion of the hole's periodic images. Charges are Bader's, from critic2, and count the hole's own. They're only a rough guide to a shift, since a hole makes its atom's basin swell, and the border between two atoms of one element moves easily. So a species' gain of Bader electrons overstates what the hole draws from the slab, most of all where its atom is bonded to the surface. A bond here is a distance within about 0.4 Å of the sum of two covalent radii.", "scale": "The calculation gives only differences, so each functional is made to match one measured line of each element, which no shift depends on: O 1s at 539.9 eV in H2O gas (as given by Ozaki et al., 2016); Cu 2p3/2 at 932.7 eV from the Fermi level in copper (as given by the X-Ray Data Booklet).", "known_errors": "Our lab check was on faces of metals, clean and with atoms or small molecules. r²SCAN missed 19 measured shifts of the substrate's own top atoms by 0.07 eV on average, or 20% of their mean size (RPBE by 0.06 eV and PBEsol by 0.06 eV), and by 0.1 at most, and had the right sign in 15 of the 15 of 0.2 eV or more. It missed 34 binding energies by 0.20 eV on average, or 0.05% (RPBE by 0.26 eV and PBEsol by 0.27 eV), and by 0.7 at most. In a change of those from one species or surface to another it missed by 0.29 eV, or 23% of the changes' mean size. That met our own marks. On the molecules by which we chose the PAW files, r²SCAN's shifts differed on average from those of all-electron PySCF, whose whole core relaxes, by 0.03 eV for O (2%; 8 molecules; 0.05 eV in the final-state part alone) and 0.09 eV for Cu (16%; 3 molecules; 0.10 eV in the final-state part alone). In tests on Al, Cu or Ru, a line moved by 0.02 eV on average and 0.07 at most with the holes twice as far apart, at the same coverage (6 holes, in PBEsol); by 0.01 eV on average and 0.02 at most with a finer k-mesh (6 holes, in PBEsol); by 0.04 eV on average and 0.14 at most with a cutoff of 600 eV and exact projectors (6 holes, in r²SCAN). At the top of a tall species the holes' distance moved one by 0.11 eV. No thicker slab of a metal was tested. No shift of a surface species from a free molecule was checked against measurements, and such a one also has the error of the face's vacuum level. The lines are for this coverage, and include the field of the species in the other cells. In three PBEsol tests outside metals, a quarter of the coverage moved a line by 0.14 to 0.37 eV, or 14 to 27% of the species' change to the vacuum level. A line also depends on its structure: bonds 0.02 Å shorter moved one molecule's Hf 4f by 0.22 eV.", "substrate": {"about": "Its own lines are of a hole in a supercell of 64 atoms of the bulk crystal, at the slab's calculated lattice. The scales' crystals have lattices of their own, so even a pure metal's line can differ a little from the one that sets its scale.", "binding_energy_eV": {"Cu 2p3/2": {"r²SCAN": 932.8, "RPBE": 932.81, "PBEsol": 932.81}}, "clean_face's_work_function_eV": {"r²SCAN": 4.59, "RPBE": 4.37, "PBEsol": 4.68}, "work_function_with_the_species_in_r²SCAN_eV": 4.68}, "lines": [{"line": "O 1s", "atom": "O1", "which_is": "O, bonded to 4 Cu of the surface", "atoms_like_it_with_itself": 1, "bond_lengths_ang": {"surface Cu": [1.96, 1.96, 1.97, 1.97]}, "height_over_the_clean_face's_outermost_heavy_atom_ang": 0.8, "binding_energy_eV": {"r²SCAN": 529.26, "RPBE": 529.37, "PBEsol": 529.59}, "shifts": [{"from": "free H2O's O bonded to 2 H", "eV": {"r²SCAN": -6.06, "RPBE": -6.16, "PBEsol": -5.63}, "initial-state_part_in_r²SCAN_eV": 0.33, "final-state_part_in_r²SCAN_eV": -6.39}], "in_r²SCAN": {"bader_charge_without_and_with_the_hole_e": [-1.06, -0.76], "species'_gain_of_bader_electrons_with_the_hole": 0.7, "correction_for_the_hole's_images_already_included_eV": 0.0}}, {"line": "Cu 2p3/2", "atom": "Cu2", "which_is": "surface Cu bonded to 8 Cu, and to O of the species", "atoms_like_it_with_itself": 4, "bond_lengths_ang": {"Cu": "2.48 to 2.61", "species O": [1.96]}, "height_over_the_clean_face's_outermost_heavy_atom_ang": 0.1, "binding_energy_eV": {"r²SCAN": 932.32, "RPBE": 932.34, "PBEsol": 932.35}, "shifts": [{"from": "the substrate's own line", "eV": {"r²SCAN": -0.48, "RPBE": -0.47, "PBEsol": -0.47}, "initial-state_part_in_r²SCAN_eV": -0.53, "final-state_part_in_r²SCAN_eV": 0.05}], "in_r²SCAN": {"bader_charge_without_and_with_the_hole_e": [0.23, 0.69], "correction_for_the_hole's_images_already_included_eV": 0.0}}], "agreement_of_the_functionals": {"shifts_whose_sign_they_agree_on": 2, "shifts_whose_sign_they_disagree_on": 0, "their_mean_span": "0.27 eV, or 8% of the shifts' mean size"}, "clean_face's_top_atoms'_binding_energies_in_r²SCAN_eV": ["Cu bonded to 8 Cu, 0.0 Å deep: 932.43", "Cu bonded to 12 Cu, 1.7 Å deep: 932.76"], "structure": {"about": "In Å, with z along the outward normal. The atoms with lines are numbered, and the rest of the species and the slab's nearest atoms follow.", "cell_ang": [[10.07, 0.0, 0.0], [0.0, 10.07, 0.0], [0.0, 0.0, 17.0]], "atoms": ["O1 0.00 0.00 0.00", "Cu2 1.28 -1.28 -0.75", "Cu -1.28 1.28 -0.75", "Cu -1.29 -1.29 -0.75", "Cu 1.28 1.28 -0.75", "Cu 2.50 -2.50 -2.54", "Cu 1.26 -3.79 -0.83", "Cu 3.79 -1.26 -0.83", "Cu 0.00 -2.51 -2.55", "Cu 2.51 0.00 -2.55", "Cu 0.00 0.00 -2.63", "Cu 3.78 -3.78 -0.82", "Cu -2.51 0.00 -2.55", "Cu 0.00 2.51 -2.55", "Cu -1.27 -3.79 -0.83", "Cu 3.79 1.27 -0.83"]}, "run_times": ["the ground state of a slab in VASP, in PBEsol and then RPBE and then r²SCAN (65 atoms): 1,639 s on 16 vCPUs (Intel Xeon).", "a core hole of a slab in VASP, in PBEsol and then RPBE and then r²SCAN, 2 runs (65 atoms): 1,421 to 1,594 s each on 16 vCPUs (Intel Xeon)."]}